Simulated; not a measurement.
{"formula": "C7H7NO3", "space_group": "P-1", "property": "electric field gradients and quadrupole couplings", "method": {"name": "r²SCAN+rVV10", "program": "dft", "known_error": "In our tests on 74 crystals, 83 quadrupole couplings of various elements lay typically 10% from the measured ones, and within 25% four times in five, though small ones can be far off."}, "notes": ["The gradients are for atoms at rest. Vzz is the tensor's principal value of largest size. A coupling is the size of eQVzz/h, for the isotope's tabulated quadrupole moment Q (Stone, IAEA, INDC(NDS)-0833, 2021). A site's number counts its element's sites in the structure's order.", "Our tests had no ²H, and no ¹⁴N in a molecule. Where water or a CH₃, NH₃ or NH₄ group turns, a measured coupling is an average, and can be far smaller.", "The remaining notes are on the crystal's structure and ground state.", "In a crystal of molecules, the gap in r²SCAN+rVV10 was typically 35 to 45% narrower than by G₀W₀ in our tests."], "caution": "Some of these results are doubtful; see the notes after them.", "structure": {"cell": {"a": 5.519, "b": 7.731, "c": 8.357, "alpha": 73.56, "beta": 82.41, "gamma": 89.11}, "sites": [["C", "2i", 0.0059, 0.2063, 0.2441], ["C", "2i", 0.0521, 0.5026, 0.7662], ["C", "2i", 0.0936, 0.3514, 0.2924], ["C", "2i", 0.1009, 0.0241, 0.2761], ["C", "2i", 0.1925, 0.7309, 0.8448], ["C", "2i", 0.3386, 0.8169, 0.9312], ["C", "2i", 0.4107, 0.8319, 0.3873], ["H", "2i", 0.043, 0.3662, 0.7574], ["H", "2i", 0.2457, 0.3506, 0.3612], ["H", "2i", 0.2873, 0.7281, 0.4738], ["H", "2i", 0.2968, 0.9581, 0.9233], ["H", "2i", 0.3454, 0.4694, 0.909], ["H", "2i", 0.4572, 0.7999, 0.2682], ["H", "2i", 0.4259, 0.1522, 0.5585], ["O", "2i", 0.0169, 0.9021, 0.2332], ["O", "2i", 0.2961, 0.0052, 0.3592], ["O", "2i", 0.5, 0.7394, 0.0119], ["N", "2i", 0.222, 0.5544, 0.8471]], "relaxed_in": "r²SCAN+rVV10", "starting_structure": "a measured one from the Crystallography Open Database"}, "values": {"sites": {"C1": {"Vzz_1e21_V_per_m2": 1.5, "asymmetry": 0.55}, "C2": {"Vzz_1e21_V_per_m2": -2.97, "asymmetry": 0.37}, "C3": {"Vzz_1e21_V_per_m2": 1.83, "asymmetry": 0.25}, "C4": {"Vzz_1e21_V_per_m2": -3.24, "asymmetry": 0.92}, "C5": {"Vzz_1e21_V_per_m2": -1.95, "asymmetry": 0.53}, "C6": {"Vzz_1e21_V_per_m2": 4.92, "asymmetry": 0.42}, "C7": {"Vzz_1e21_V_per_m2": 5.22, "asymmetry": 0.06}, "H1": {"Vzz_1e21_V_per_m2": 2.72, "asymmetry": 0.08, "isotope": "2H", "quadrupole_coupling_size_MHz": 0.188, "highest_NQR_line_MHz": 0.144}, "H2": {"Vzz_1e21_V_per_m2": 3.03, "asymmetry": 0.06, "isotope": "2H", "quadrupole_coupling_size_MHz": 0.209, "highest_NQR_line_MHz": 0.16}, "H3": {"Vzz_1e21_V_per_m2": 2.72, "asymmetry": 0.1, "isotope": "2H", "quadrupole_coupling_size_MHz": 0.188, "highest_NQR_line_MHz": 0.146}, "H4": {"Vzz_1e21_V_per_m2": 2.51, "asymmetry": 0.03, "isotope": "2H", "quadrupole_coupling_size_MHz": 0.174, "highest_NQR_line_MHz": 0.131}, "H5": {"Vzz_1e21_V_per_m2": 2.89, "asymmetry": 0.14, "isotope": "2H", "quadrupole_coupling_size_MHz": 0.2, "highest_NQR_line_MHz": 0.157}, "H6": {"Vzz_1e21_V_per_m2": 2.64, "asymmetry": 0.11, "isotope": "2H", "quadrupole_coupling_size_MHz": 0.183, "highest_NQR_line_MHz": 0.142}, "H7": {"Vzz_1e21_V_per_m2": 2.79, "asymmetry": 0.11, "isotope": "2H", "quadrupole_coupling_size_MHz": 0.193, "highest_NQR_line_MHz": 0.15}, "O1": {"Vzz_1e21_V_per_m2": -14.7, "asymmetry": 0.1, "isotope": "17O", "quadrupole_coupling_size_MHz": 9.11, "highest_NQR_line_MHz": 2.73}, "O2": {"Vzz_1e21_V_per_m2": 15.5, "asymmetry": 0.38, "isotope": "17O", "quadrupole_coupling_size_MHz": 9.6, "highest_NQR_line_MHz": 2.8}, "O3": {"Vzz_1e21_V_per_m2": -16.7, "asymmetry": 0.06, "isotope": "17O", "quadrupole_coupling_size_MHz": 10.3, "highest_NQR_line_MHz": 3.1}, "N": {"Vzz_1e21_V_per_m2": -3.26, "asymmetry": 0.71, "Vzz_axis": "at 90° to the line to its nearest atom, an H", "isotope": "14N", "quadrupole_coupling_size_MHz": 1.61, "highest_NQR_line_MHz": 1.49}}}, "ground_state": {"method": "r²SCAN+rVV10", "program": "dft", "energy_above_hull_meV_per_atom": 243, "magnetic_order": "none"}, "notes_on_the_results": {"notes": ["By Löwdin's projections, N's p orbital along the axis of Vzz holds 1.46 electrons, and the two across it 1.25 each on average. These counts move charge from anions to cations, so they compare only between sites with like neighbours, and to about 0.03 electron. In our tests such counts followed large changes of a gradient, but not always those of about 10%.", "Where the asymmetry is near 1, Vzz's sign and axis say little.", "The remaining notes are on the crystal's structure and ground state.", "Its volume ends 5% smaller than in the measured structure from which it began. The calculation leaves out thermal and zero-point expansion."]}, "run_times": {"this_property": ["r²SCAN+rVV10 single point with electric field gradients (36 atoms, 120 k-points): 8 s on 16 vCPUs (AMD EPYC).", "r²SCAN+rVV10 single point (36 atoms, 120 k-points): 30 s on 16 vCPUs (Intel Xeon).", "Together these used 10 vCPU-minutes."]}}